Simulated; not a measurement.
{"material": "amorphous Ge₃₇Te₄₈Se₁₅", "family": "selector and phase-change alloys", "design": {"base": "Te", "second": "Se", "second_percent": 15, "third": "Ge", "third_percent": 37, "fourth": null, "fourth_percent": 0}, "nominal_atomic_percent": {"Ge": 37.0, "Se": 15.0, "Te": 48.0}, "method": "One cell of this glass, which learned potentials quenched from the melt and DFT then relaxed. One cell's values scatter about the glass's. The melts were cooled under a load, which was chosen to bring six trial glasses near their measured densities. So fast a quench leaves more disorder than a real glass has, and the composition may really crystallise or unmix. VASP then calculated the cells in r²SCAN+rVV10 at one k-point, without spin. A cell counts as relaxed if no force is over 0.15 eV/Å. A learned potential proposes how the ions follow a strain or a field, and directions in which it slides are pinned. That can leave one cell's modulus a fifth too high. The moduli are Voigt's averages, an upper bound. Neighbours are counted within 0.4 Å of the sum of their covalent radii but not across four-membered rings, and their means are over the atoms. The mean bond length averages each kind of bond's median. The formation energy is from the elements' crystals and molecules, whose runs had their own cutoff and k-meshes, with no correction. The electrons' responses are plain r²SCAN's. The spectrum is of independent electrons on a finer mesh, with the empty bands raised by HSE06's shift. Tauc's line is fitted where α is 100,000 to 400,000 per cm. The index is at 1550 nm, from that spectrum alone. The index leaves out the defects' absorption, below the Tauc gap or under 0.25 eV in r²SCAN. A nearly gapless cell's index can be a fifth from the others'.", "check_against_measurements": {"summary": "Against measurements on chalcogenide films and glasses, this method's mean error, and its root-mean-square error in a change, were: density 3% low and 4% (32 cases, and 1 with no value); Young's modulus 14% low and 20% (32 cases); index 7% high and 11% (18 cases); dielectric constant κ 4% high and 24% (8 cases, and 2 with no value); Tauc gap 22% low and 29% (27 cases). Over amorphous materials of all sorts, they were 1% high and 2% for 50 bond lengths, and 1% high and 13% for 53 coordination numbers. Between like materials the Tauc gap did no better than predicting no change. There were too few cases to judge dielectric constant κ. No formation energy or thermal conductivity was compared.", "properties": {"density": {"bar": "met", "least_change_taken_as_resolved": "10%"}, "Young's modulus": {"bar": "missed, with an error in a change of 20%, against a bar of 13% and 44% for predicting no change", "least_change_taken_as_resolved": "22%"}, "refractive index": {"bar": "missed, with an error in a change of 11%, against a bar of 3.5% and 22% for predicting no change", "least_change_taken_as_resolved": "13%"}, "mean bond length": {"bar": "missed, with an error in a change of 2.7% among films, against a bar of 2% and 22% for predicting no change", "least_change_taken_as_resolved": "4%"}, "mean coordination number": {"bar": "missed, with an error in a change of 13% (15% among films), against a bar of 10% and 69% for predicting no change", "least_change_taken_as_resolved": "17%"}}, "failed": {"Tauc gap, between like materials": "an error in a change of 29%, against a bar of 9% and 24% for predicting no change"}}, "atoms_in_the_cell": {"Ge": 37, "Se": 15, "Te": 48}, "density_g_per_cm3": 5.23, "youngs_modulus_gpa": 22.575, "mean_coordination": 2.78, "mean_bond_length_angstrom": 2.625, "formation_energy_ev_per_atom": -0.003, "refractive_index": 4.388, "tauc_gap_ev": 0.428, "bulk_modulus_gpa": 15.896, "shear_modulus_gpa": 8.935, "hse06_gap_between_levels_at_gamma_ev": 0.622, "failures": ["It gave no response to a field. Its ε∞ was very uneven or far too large, as a level in the gap can make it, and is left out."], "structure_from_the_learned_potential": {"cubic_cell_side_angstrom": 14.634, "positions_angstrom": {"Ge": [[10.498, 0.96, 1.922], [3.964, 9.242, 12.793], [6.051, 10.839, 6.825], [0.242, 8.953, 14.489], [12.375, 0.475, 13.393], [0.005, 6.413, 4.296], [10.629, 7.982, 9.782], [13.155, 4.25, 6.732], [8.359, 12.653, 4.364], [5.247, 3.227, 8.064], [2.519, 4.133, 5.97], [12.08, 4.476, 9.096], [5.545, 6.289, 4.614], [4.725, 1.575, 1.013], [7.615, 14.351, 13.646], [11.55, 9.819, 4.816], [12.386, 10.039, 8.212], [12.006, 2.813, 14.179], [10.349, 11.902, 1.805], [3.283, 11.744, 4.805], [6.279, 4.885, 1.831], [2.158, 0.413, 3.704], [7.991, 3.675, 4.698], [13.461, 7.153, 0.901], [8.377, 1.939, 0.699], [0.64, 10.174, 11.346], [0.325, 12.177, 2.572], [1.376, 12.196, 14.298], [1.733, 2.204, 10.153], [4.339, 5.375, 11.18], [12.894, 1.055, 8.955], [0.138, 12.631, 6.479], [9.68, 2.528, 7.523], [7.168, 9.285, 10.0], [5.321, 1.967, 11.684], [7.622, 11.785, 13.232], [9.956, 1.647, 11.019]], "Se": [[14.101, 1.937, 7.157], [3.297, 13.1, 2.849], [7.484, 9.11, 7.61], [4.819, 8.935, 10.295], [7.217, 12.907, 6.482], [5.198, 3.98, 3.795], [11.244, 10.25, 10.27], [9.668, 4.283, 9.118], [12.06, 2.836, 1.932], [10.721, 14.124, 12.107], [2.108, 10.009, 0.843], [10.632, 0.474, 8.354], [5.107, 10.209, 4.692], [5.381, 3.673, 14.61], [12.808, 2.741, 10.652]], "Te": [[4.108, 1.066, 9.404], [6.886, 13.04, 2.22], [0.567, 5.202, 0.817], [4.889, 14.336, 13.861], [3.363, 1.552, 5.735], [2.627, 11.795, 11.802], [11.49, 6.898, 13.825], [3.156, 7.008, 5.732], [0.937, 10.568, 4.786], [10.141, 0.009, 4.438], [7.678, 11.729, 10.62], [12.285, 13.822, 0.996], [12.642, 10.581, 2.408], [12.321, 6.844, 3.223], [5.451, 6.799, 13.026], [14.159, 13.612, 9.919], [14.316, 14.338, 4.283], [2.173, 1.846, 1.533], [6.381, 1.03, 3.019], [2.666, 3.68, 12.216], [3.239, 13.284, 6.874], [0.347, 9.891, 8.715], [11.123, 7.963, 7.169], [8.982, 10.147, 3.921], [9.639, 3.362, 13.26], [10.859, 3.365, 5.368], [2.201, 7.217, 3.074], [6.47, 4.193, 10.259], [7.684, 5.977, 6.036], [7.266, 1.722, 7.019], [14.06, 4.072, 13.201], [11.906, 11.984, 6.519], [7.483, 0.39, 11.054], [0.143, 0.087, 12.387], [1.131, 7.774, 12.318], [9.95, 10.613, 14.025], [1.394, 4.352, 8.491], [5.878, 10.355, 14.462], [5.812, 7.406, 2.205], [3.057, 6.56, 9.196], [12.659, 6.526, 10.553], [9.467, 8.087, 0.627], [8.821, 4.523, 2.046], [4.106, 11.091, 8.561], [0.033, 7.268, 6.705], [13.641, 11.01, 13.314], [8.487, 7.355, 11.126], [0.392, 3.825, 4.389]]}}, "structure_relaxed_by_dft": {"cubic_cell_side_angstrom": 14.696, "positions_angstrom": {"Ge": [[10.509, 1.007, 1.92], [3.947, 9.303, 12.841], [6.107, 10.835, 6.873], [0.225, 9.03, 14.62], [12.373, 0.501, 13.442], [0.012, 6.433, 4.359], [10.707, 8.005, 9.808], [13.126, 4.262, 6.714], [8.429, 12.703, 4.399], [5.115, 2.93, 8.2], [2.548, 4.103, 5.98], [12.046, 4.475, 9.064], [5.62, 6.369, 4.632], [4.818, 1.565, 1.048], [7.788, 14.384, 13.707], [11.629, 9.845, 4.835], [12.436, 10.105, 8.216], [12.057, 2.838, 14.235], [10.369, 11.989, 1.859], [3.271, 11.756, 4.828], [6.324, 4.883, 1.842], [2.179, 0.391, 3.778], [8.051, 3.74, 4.64], [13.486, 7.19, 0.919], [8.397, 1.988, 0.673], [0.677, 10.159, 11.411], [0.264, 12.265, 2.536], [1.427, 12.301, 14.301], [1.754, 2.107, 10.243], [4.362, 5.322, 11.204], [12.869, 1.095, 8.951], [0.076, 12.724, 6.439], [9.633, 2.536, 7.536], [7.242, 9.329, 10.037], [5.406, 1.916, 11.849], [7.643, 11.839, 13.262], [9.97, 1.694, 11.044]], "Se": [[14.069, 1.947, 7.121], [3.331, 13.158, 2.895], [7.444, 9.019, 7.646], [4.876, 8.986, 10.353], [7.276, 12.907, 6.534], [5.258, 4.041, 3.837], [11.316, 10.282, 10.291], [9.628, 4.348, 9.072], [12.134, 2.838, 1.933], [10.706, 14.222, 12.151], [2.084, 10.152, 0.882], [10.606, 0.479, 8.356], [5.084, 10.192, 4.763], [5.376, 3.688, 14.687], [12.853, 2.779, 10.651]], "Te": [[4.094, 0.813, 9.703], [6.926, 13.032, 2.225], [0.546, 5.254, 0.795], [4.987, 14.397, 13.953], [3.384, 1.478, 5.888], [2.644, 11.859, 11.823], [11.539, 6.96, 13.866], [3.151, 6.999, 5.834], [0.872, 10.627, 4.702], [10.169, 0.089, 4.474], [7.752, 11.791, 10.644], [12.302, 13.921, 1.003], [12.694, 10.642, 2.41], [12.384, 6.903, 3.269], [5.49, 6.873, 12.945], [14.04, 13.668, 9.975], [14.351, 14.457, 4.243], [2.281, 1.87, 1.629], [6.414, 0.972, 3.064], [2.621, 3.682, 12.253], [3.193, 13.289, 6.909], [0.327, 9.972, 8.769], [11.154, 8.025, 7.17], [9.06, 10.174, 3.931], [9.68, 3.403, 13.309], [10.857, 3.333, 5.353], [2.21, 7.225, 3.156], [6.446, 4.117, 10.212], [7.919, 6.135, 5.836], [7.244, 1.723, 6.967], [14.047, 4.171, 13.228], [11.937, 12.061, 6.503], [7.534, 0.366, 11.082], [0.069, 0.136, 12.372], [1.082, 7.754, 12.459], [10.007, 10.696, 14.141], [1.458, 4.308, 8.534], [5.966, 10.288, 14.442], [5.881, 7.418, 2.169], [3.021, 6.54, 9.258], [12.68, 6.496, 10.586], [9.514, 8.171, 0.597], [8.885, 4.53, 2.045], [4.256, 11.178, 8.707], [0.132, 7.283, 6.771], [13.745, 11.093, 13.327], [8.538, 7.352, 11.136], [0.446, 3.836, 4.38]]}}, "run_times": ["melt and quench on a learned NEP in LAMMPS, and an anneal on PET-MAD-S 1.6, 6 runs (100 atoms): 685 to 817 s each on 4 vCPUs (Intel Xeon).", "r²SCAN+rVV10 relaxation in VASP, 6 runs (100 atoms): 438 to 1,499 s each on 16 vCPUs (AMD EPYC, Intel Xeon).", "r²SCAN response to a field in VASP, 4 runs (100 atoms): 1,495 to 4,626 s each on 16 vCPUs (AMD EPYC, Intel Xeon).", "r²SCAN+rVV10 force constants in VASP, 4 runs (100 atoms): 419 to 630 s each on 16 vCPUs (AMD EPYC, Intel Xeon).", "r²SCAN+rVV10 elastic constants in VASP, 6 runs (100 atoms): 762 to 1,720 s each on 16 vCPUs (AMD EPYC).", "HSE06 levels in VASP, 4 runs (100 atoms): 165 to 248 s each on 16 vCPUs (AMD EPYC).", "r²SCAN optical spectrum in VASP, 4 runs (100 atoms): 334 to 743 s each on 16 vCPUs (AMD EPYC, Intel Xeon)."]}